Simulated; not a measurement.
{"series": "A film of wurtzite Al₀.₆₇Sc₀.₃₃N (0001), 8 cation planes thick, at the polar bulk's lattice, between two like electrodes, with W in place of the metal of the electrode's first plane at the top face", "what_changes": "both electrodes", "about": "These values are gathered from the members' own records, and the series may have further members that aren't given here. A pair of members is compared in the methods that have both. The methods disagree on it if two put it in opposite orders, each by more than any stated margin, and it's otherwise too close to tell if one is within that margin. Signs are counted likewise. A percentage is null where the mean size is within the margin. Agreement between methods doesn't show that they're right.", "quantities": [{"quantity": "the electron barrier at the top electrode, with the polarisation pointing towards it, with HSE06's band edges, in eV", "methods_and_checks": ["Each is a shorted, periodic stack at 0 K, relaxed in r²SCAN+rVV10 in VASP from one domain, with interfaces that the learned potential PET-MAD proposed. The other methods are single points on that structure. The electrodes are strained onto the film, by amounts and in cells that can differ between members. An alloy is one ordered arrangement. A stack with an electrode of pure Fe, Co or Ni has collinear spin, and any other has no spin, even if it's magnetic. A barrier is the distance from the Fermi level to the film's band edge, extrapolated to its outermost cations along the straight line of the electrostatic potential at its middle's atoms, whose slope is the field. In a polar (001) fluorite that line is fitted with a tail from each face, which falls to 31% a plane, so its field is the one that the middle would have without the faces' distortions. The values with HSE06's edges are r²SCAN+rVV10's, moved by HSE06's shift of the edge in the film's bulk, so for one bulk their changes are r²SCAN+rVV10's own. These ideal interfaces miss our marks against measured ones, which are rough, oxidised and full of defects. Our 52 barriers with HSE06's edges are a mean of 0.6 eV (28%) off, counting three that we couldn't calculate as wholly wrong, and their changes between electrodes 0.47 eV (94%), with 71% of signs right. In GaN the Fermi level always came out too near the valence band, by up to 1.2 eV. In our own tests, HSE06 in the whole stack differed from its edges alone by a mean of 0.15 eV, and by up to 0.7 (25%). An electrode twice as thick moved two stacks' barriers by up to 0.07 eV (3%), and Quantum ESPRESSO matched VASP's PBEsol barriers to a mean of 0.01 eV (under 1%). Faces of nearly the same energy can have very different barriers, and the search can miss a lower one. Between HfO₂, Hf₀.₅Zr₀.₅O₂ and ZrO₂ on one electrode, beyond the usual shift between those films, 30% of the barriers differed by over 0.25 eV (14% of their mean), and the worst by 2.5 eV, which can reverse the change on switching. So such a difference may come from the face that was found, and not from the film or electrode."], "members": [{"member": "Mo(110)", "note": "Its cell has 83 Å², with an electrode strained by up to 4%. It has doubts on the k-mesh.", "HSE06's edges on r²SCAN+rVV10's line-up": 1.84}, {"member": "Pt(111)", "note": "Its cell has 28 Å², with an electrode strained by up to 2%. It has doubts on a distorted electrode.", "HSE06's edges on r²SCAN+rVV10's line-up": 1.88}, {"member": "Ti-ended TiN(111)", "note": "Its cell has 28 Å², with an electrode strained by up to 6%. It has doubts on a distorted electrode.", "HSE06's edges on r²SCAN+rVV10's line-up": 1.79}]}, {"quantity": "the electron barrier at the top electrode, with the polarisation pointing towards it, in eV", "methods_and_checks": ["Each is a shorted, periodic stack at 0 K, relaxed in r²SCAN+rVV10 in VASP from one domain, with interfaces that the learned potential PET-MAD proposed. The other methods are single points on that structure. The electrodes are strained onto the film, by amounts and in cells that can differ between members. An alloy is one ordered arrangement. A stack with an electrode of pure Fe, Co or Ni has collinear spin, and any other has no spin, even if it's magnetic. A barrier is the distance from the Fermi level to the film's band edge, extrapolated to its outermost cations along the straight line of the electrostatic potential at its middle's atoms, whose slope is the field. In a polar (001) fluorite that line is fitted with a tail from each face, which falls to 31% a plane, so its field is the one that the middle would have without the faces' distortions. These ideal interfaces miss our marks against measured ones, which are rough, oxidised and full of defects. Our 52 barriers with HSE06's edges are a mean of 0.6 eV (28%) off, counting three that we couldn't calculate as wholly wrong, and their changes between electrodes 0.47 eV (94%), with 71% of signs right. In GaN the Fermi level always came out too near the valence band, by up to 1.2 eV. In our own tests, HSE06 in the whole stack differed from its edges alone by a mean of 0.15 eV, and by up to 0.7 (25%). An electrode twice as thick moved two stacks' barriers by up to 0.07 eV (3%), and Quantum ESPRESSO matched VASP's PBEsol barriers to a mean of 0.01 eV (under 1%). Faces of nearly the same energy can have very different barriers, and the search can miss a lower one. Between HfO₂, Hf₀.₅Zr₀.₅O₂ and ZrO₂ on one electrode, beyond the usual shift between those films, 30% of the barriers differed by over 0.25 eV (14% of their mean), and the worst by 2.5 eV, which can reverse the change on switching. So such a difference may come from the face that was found, and not from the film or electrode."], "members": [{"member": "Mo(110)", "note": "Its cell has 83 Å², with an electrode strained by up to 4%. It has doubts on the k-mesh.", "r²SCAN+rVV10": 1.5, "PBEsol": 1.23, "LDA": 1.18, "RPBE": 1.34, "TASK": 1.87}, {"member": "Pt(111)", "note": "Its cell has 28 Å², with an electrode strained by up to 2%. It has doubts on a distorted electrode.", "r²SCAN+rVV10": 1.54, "PBEsol": 1.25, "LDA": 1.2, "RPBE": 1.37, "TASK": 1.93}, {"member": "Ti-ended TiN(111)", "note": "Its cell has 28 Å², with an electrode strained by up to 6%. It has doubts on a distorted electrode.", "r²SCAN+rVV10": 1.45, "PBEsol": 1.18, "LDA": 1.14, "RPBE": 1.3, "TASK": 1.82}], "agreement": {"margin": 0.05, "all methods": {"on_each_member's_sign": {"agree": 3, "disagree": 0}, "on_each_pair's_order": {"agree": 1, "disagree": 0, "too_close_to_tell": 2}}, "PBEsol against r²SCAN+rVV10": {"on_each_member's_sign": {"agree": 3, "disagree": 0}, "on_each_pair's_order": {"agree": 1, "disagree": 0, "too_close_to_tell": 2}, "mean_difference": -0.277, "mean_absolute_difference_as_percent_of_the_mean_size": 18.5, "mean_absolute_difference_in_changes_between_members_as_percent_of_their_mean_size": 22.2}, "LDA against r²SCAN+rVV10": {"on_each_member's_sign": {"agree": 3, "disagree": 0}, "on_each_pair's_order": {"agree": 1, "disagree": 0, "too_close_to_tell": 2}, "mean_difference": -0.323, "mean_absolute_difference_as_percent_of_the_mean_size": 21.6, "mean_absolute_difference_in_changes_between_members_as_percent_of_their_mean_size": 33.3}, "RPBE against r²SCAN+rVV10": {"on_each_member's_sign": {"agree": 3, "disagree": 0}, "on_each_pair's_order": {"agree": 1, "disagree": 0, "too_close_to_tell": 2}, "mean_difference": -0.16, "mean_absolute_difference_as_percent_of_the_mean_size": 10.7, "mean_absolute_difference_in_changes_between_members_as_percent_of_their_mean_size": 22.2}, "TASK against r²SCAN+rVV10": {"on_each_member's_sign": {"agree": 3, "disagree": 0}, "on_each_pair's_order": {"agree": 1, "disagree": 0, "too_close_to_tell": 2}, "mean_difference": 0.377, "mean_absolute_difference_as_percent_of_the_mean_size": 25.2, "mean_absolute_difference_in_changes_between_members_as_percent_of_their_mean_size": 22.2}}}, {"quantity": "the electron barrier at the top electrode, with the polarisation pointing away from it, with HSE06's band edges, in eV", "methods_and_checks": ["Each is a shorted, periodic stack at 0 K, relaxed in r²SCAN+rVV10 in VASP from one domain, with interfaces that the learned potential PET-MAD proposed. The other methods are single points on that structure. The electrodes are strained onto the film, by amounts and in cells that can differ between members. An alloy is one ordered arrangement. A stack with an electrode of pure Fe, Co or Ni has collinear spin, and any other has no spin, even if it's magnetic. A barrier is the distance from the Fermi level to the film's band edge, extrapolated to its outermost cations along the straight line of the electrostatic potential at its middle's atoms, whose slope is the field. In a polar (001) fluorite that line is fitted with a tail from each face, which falls to 31% a plane, so its field is the one that the middle would have without the faces' distortions. The values with HSE06's edges are r²SCAN+rVV10's, moved by HSE06's shift of the edge in the film's bulk, so for one bulk their changes are r²SCAN+rVV10's own. These ideal interfaces miss our marks against measured ones, which are rough, oxidised and full of defects. Our 52 barriers with HSE06's edges are a mean of 0.6 eV (28%) off, counting three that we couldn't calculate as wholly wrong, and their changes between electrodes 0.47 eV (94%), with 71% of signs right. In GaN the Fermi level always came out too near the valence band, by up to 1.2 eV. In our own tests, HSE06 in the whole stack differed from its edges alone by a mean of 0.15 eV, and by up to 0.7 (25%). An electrode twice as thick moved two stacks' barriers by up to 0.07 eV (3%), and Quantum ESPRESSO matched VASP's PBEsol barriers to a mean of 0.01 eV (under 1%). Faces of nearly the same energy can have very different barriers, and the search can miss a lower one. Between HfO₂, Hf₀.₅Zr₀.₅O₂ and ZrO₂ on one electrode, beyond the usual shift between those films, 30% of the barriers differed by over 0.25 eV (14% of their mean), and the worst by 2.5 eV, which can reverse the change on switching. So such a difference may come from the face that was found, and not from the film or electrode."], "members": [{"member": "Mo(110)", "note": "Its cell has 83 Å², with an electrode strained by up to 4%. It has doubts on the k-mesh.", "HSE06's edges on r²SCAN+rVV10's line-up": 1.35}, {"member": "Pt(111)", "note": "Its cell has 28 Å², with an electrode strained by up to 2%. It has doubts on a distorted electrode.", "HSE06's edges on r²SCAN+rVV10's line-up": 1.03}, {"member": "Ti-ended TiN(111)", "note": "Its cell has 28 Å², with an electrode strained by up to 6%. It has doubts on a distorted electrode.", "HSE06's edges on r²SCAN+rVV10's line-up": 1.08}]}, {"quantity": "the electron barrier at the top electrode, with the polarisation pointing away from it, in eV", "methods_and_checks": ["Each is a shorted, periodic stack at 0 K, relaxed in r²SCAN+rVV10 in VASP from one domain, with interfaces that the learned potential PET-MAD proposed. The other methods are single points on that structure. The electrodes are strained onto the film, by amounts and in cells that can differ between members. An alloy is one ordered arrangement. A stack with an electrode of pure Fe, Co or Ni has collinear spin, and any other has no spin, even if it's magnetic. A barrier is the distance from the Fermi level to the film's band edge, extrapolated to its outermost cations along the straight line of the electrostatic potential at its middle's atoms, whose slope is the field. In a polar (001) fluorite that line is fitted with a tail from each face, which falls to 31% a plane, so its field is the one that the middle would have without the faces' distortions. These ideal interfaces miss our marks against measured ones, which are rough, oxidised and full of defects. Our 52 barriers with HSE06's edges are a mean of 0.6 eV (28%) off, counting three that we couldn't calculate as wholly wrong, and their changes between electrodes 0.47 eV (94%), with 71% of signs right. In GaN the Fermi level always came out too near the valence band, by up to 1.2 eV. In our own tests, HSE06 in the whole stack differed from its edges alone by a mean of 0.15 eV, and by up to 0.7 (25%). An electrode twice as thick moved two stacks' barriers by up to 0.07 eV (3%), and Quantum ESPRESSO matched VASP's PBEsol barriers to a mean of 0.01 eV (under 1%). Faces of nearly the same energy can have very different barriers, and the search can miss a lower one. Between HfO₂, Hf₀.₅Zr₀.₅O₂ and ZrO₂ on one electrode, beyond the usual shift between those films, 30% of the barriers differed by over 0.25 eV (14% of their mean), and the worst by 2.5 eV, which can reverse the change on switching. So such a difference may come from the face that was found, and not from the film or electrode."], "members": [{"member": "Mo(110)", "note": "Its cell has 83 Å², with an electrode strained by up to 4%. It has doubts on the k-mesh.", "r²SCAN+rVV10": 1.02, "PBEsol": 0.78, "LDA": 0.75, "RPBE": 0.87, "TASK": 1.35}, {"member": "Pt(111)", "note": "Its cell has 28 Å², with an electrode strained by up to 2%. It has doubts on a distorted electrode.", "r²SCAN+rVV10": 0.69, "PBEsol": 0.49, "LDA": 0.47, "RPBE": 0.58, "TASK": 0.99}, {"member": "Ti-ended TiN(111)", "note": "Its cell has 28 Å², with an electrode strained by up to 6%. It has doubts on a distorted electrode.", "r²SCAN+rVV10": 0.74, "PBEsol": 0.55, "LDA": 0.52, "RPBE": 0.62, "TASK": 1.03}], "agreement": {"margin": 0.05, "all methods": {"on_each_member's_sign": {"agree": 3, "disagree": 0}, "on_each_pair's_order": {"agree": 2, "disagree": 0, "too_close_to_tell": 1}}, "PBEsol against r²SCAN+rVV10": {"on_each_member's_sign": {"agree": 3, "disagree": 0}, "on_each_pair's_order": {"agree": 2, "disagree": 0, "too_close_to_tell": 1}, "mean_difference": -0.21, "mean_absolute_difference_as_percent_of_the_mean_size": 25.7, "mean_absolute_difference_in_changes_between_members_as_percent_of_their_mean_size": 15.2}, "LDA against r²SCAN+rVV10": {"on_each_member's_sign": {"agree": 3, "disagree": 0}, "on_each_pair's_order": {"agree": 2, "disagree": 0, "too_close_to_tell": 1}, "mean_difference": -0.237, "mean_absolute_difference_as_percent_of_the_mean_size": 29.0, "mean_absolute_difference_in_changes_between_members_as_percent_of_their_mean_size": 15.2}, "RPBE against r²SCAN+rVV10": {"on_each_member's_sign": {"agree": 3, "disagree": 0}, "on_each_pair's_order": {"agree": 2, "disagree": 0, "too_close_to_tell": 1}, "mean_difference": -0.127, "mean_absolute_difference_as_percent_of_the_mean_size": 15.5, "mean_absolute_difference_in_changes_between_members_as_percent_of_their_mean_size": 12.1}, "TASK against r²SCAN+rVV10": {"on_each_member's_sign": {"agree": 3, "disagree": 0}, "on_each_pair's_order": {"agree": 2, "disagree": 0, "too_close_to_tell": 1}, "mean_difference": 0.307, "mean_absolute_difference_as_percent_of_the_mean_size": 37.6, "mean_absolute_difference_in_changes_between_members_as_percent_of_their_mean_size": 12.1}}}, {"quantity": "the upward polarisation in the film's middle, as a share of the bulk's at the same strain, after relaxing from the upward state", "methods_and_checks": ["Each is a shorted, periodic stack at 0 K, relaxed in r²SCAN+rVV10 in VASP from one domain, with interfaces that the learned potential PET-MAD proposed. The other methods are single points on that structure. The electrodes are strained onto the film, by amounts and in cells that can differ between members. An alloy is one ordered arrangement. A stack with an electrode of pure Fe, Co or Ni has collinear spin, and any other has no spin, even if it's magnetic. The barriers' changes on switching also miss our mark. Eight are a mean of 0.7 eV (130%) from measured ones, which is worse than guessing no change. SrRuO₃'s screening length on BaTiO₃ is 2.1 and 3.4 times two measured ones. An electrode twice as thick moved two stacks' changes by 0.05 eV (14 and 10%). Faces of nearly the same energy can have very different barriers, and the search can miss a lower one. Between HfO₂, Hf₀.₅Zr₀.₅O₂ and ZrO₂ on one electrode, beyond the usual shift between those films, 30% of the barriers differed by over 0.25 eV (14% of their mean), and the worst by 2.5 eV, which can reverse the change on switching. So such a difference may come from the face that was found, and not from the film or electrode."], "members": [{"member": "Mo(110)", "note": "Its cell has 83 Å², with an electrode strained by up to 4%. It has doubts on the k-mesh.", "r²SCAN+rVV10": 1.03}, {"member": "Pt(111)", "note": "Its cell has 28 Å², with an electrode strained by up to 2%. It has doubts on a distorted electrode.", "r²SCAN+rVV10": 0.99}, {"member": "Ti-ended TiN(111)", "note": "Its cell has 28 Å², with an electrode strained by up to 6%. It has doubts on a distorted electrode.", "r²SCAN+rVV10": 1.04}]}, {"quantity": "the downward polarisation in the film's middle, as a share of the bulk's at the same strain, after relaxing from the downward state", "methods_and_checks": ["Each is a shorted, periodic stack at 0 K, relaxed in r²SCAN+rVV10 in VASP from one domain, with interfaces that the learned potential PET-MAD proposed. The other methods are single points on that structure. The electrodes are strained onto the film, by amounts and in cells that can differ between members. An alloy is one ordered arrangement. A stack with an electrode of pure Fe, Co or Ni has collinear spin, and any other has no spin, even if it's magnetic. The barriers' changes on switching also miss our mark. Eight are a mean of 0.7 eV (130%) from measured ones, which is worse than guessing no change. SrRuO₃'s screening length on BaTiO₃ is 2.1 and 3.4 times two measured ones. An electrode twice as thick moved two stacks' changes by 0.05 eV (14 and 10%). Faces of nearly the same energy can have very different barriers, and the search can miss a lower one. Between HfO₂, Hf₀.₅Zr₀.₅O₂ and ZrO₂ on one electrode, beyond the usual shift between those films, 30% of the barriers differed by over 0.25 eV (14% of their mean), and the worst by 2.5 eV, which can reverse the change on switching. So such a difference may come from the face that was found, and not from the film or electrode."], "members": [{"member": "Mo(110)", "note": "Its cell has 83 Å², with an electrode strained by up to 4%. It has doubts on the k-mesh.", "r²SCAN+rVV10": 1.03}, {"member": "Pt(111)", "note": "Its cell has 28 Å², with an electrode strained by up to 2%. It has doubts on a distorted electrode.", "r²SCAN+rVV10": 1.08}, {"member": "Ti-ended TiN(111)", "note": "Its cell has 28 Å², with an electrode strained by up to 6%. It has doubts on a distorted electrode.", "r²SCAN+rVV10": 1.05}]}, {"quantity": "the top electrode's electron barrier with the polarisation pointing away from it, less that with it pointing towards it, in eV", "methods_and_checks": ["Each is a shorted, periodic stack at 0 K, relaxed in r²SCAN+rVV10 in VASP from one domain, with interfaces that the learned potential PET-MAD proposed. The other methods are single points on that structure. The electrodes are strained onto the film, by amounts and in cells that can differ between members. An alloy is one ordered arrangement. A stack with an electrode of pure Fe, Co or Ni has collinear spin, and any other has no spin, even if it's magnetic. A barrier is the distance from the Fermi level to the film's band edge, extrapolated to its outermost cations along the straight line of the electrostatic potential at its middle's atoms, whose slope is the field. In a polar (001) fluorite that line is fitted with a tail from each face, which falls to 31% a plane, so its field is the one that the middle would have without the faces' distortions. A cubic electrode on a perovskite starts from one registry in both polarities, and otherwise each polarity has its own lowest interfaces. A change in their bonding can outweigh the imperfect screening, and reverse the sign. The barriers' changes on switching also miss our mark. Eight are a mean of 0.7 eV (130%) from measured ones, which is worse than guessing no change. SrRuO₃'s screening length on BaTiO₃ is 2.1 and 3.4 times two measured ones. An electrode twice as thick moved two stacks' changes by 0.05 eV (14 and 10%). Faces of nearly the same energy can have very different barriers, and the search can miss a lower one. Between HfO₂, Hf₀.₅Zr₀.₅O₂ and ZrO₂ on one electrode, beyond the usual shift between those films, 30% of the barriers differed by over 0.25 eV (14% of their mean), and the worst by 2.5 eV, which can reverse the change on switching. So such a difference may come from the face that was found, and not from the film or electrode."], "members": [{"member": "Mo(110)", "note": "Its cell has 83 Å², with an electrode strained by up to 4%. It has doubts on the k-mesh.", "r²SCAN+rVV10": -0.49, "PBEsol": -0.45, "LDA": -0.43, "RPBE": -0.47, "TASK": -0.52}, {"member": "Pt(111)", "note": "Its cell has 28 Å², with an electrode strained by up to 2%. It has doubts on a distorted electrode.", "r²SCAN+rVV10": -0.86, "PBEsol": -0.76, "LDA": -0.74, "RPBE": -0.79, "TASK": -0.94}, {"member": "Ti-ended TiN(111)", "note": "Its cell has 28 Å², with an electrode strained by up to 6%. It has doubts on a distorted electrode.", "r²SCAN+rVV10": -0.71, "PBEsol": -0.64, "LDA": -0.62, "RPBE": -0.67, "TASK": -0.79}], "agreement": {"margin": 0.05, "all methods": {"on_each_member's_sign": {"agree": 3, "disagree": 0}, "on_each_pair's_order": {"agree": 3, "disagree": 0}}, "PBEsol against r²SCAN+rVV10": {"on_each_member's_sign": {"agree": 3, "disagree": 0}, "on_each_pair's_order": {"agree": 3, "disagree": 0}, "mean_difference": 0.07, "mean_absolute_difference_as_percent_of_the_mean_size": 10.2, "mean_absolute_difference_in_changes_between_members_as_percent_of_their_mean_size": 16.2}, "LDA against r²SCAN+rVV10": {"on_each_member's_sign": {"agree": 3, "disagree": 0}, "on_each_pair's_order": {"agree": 3, "disagree": 0}, "mean_difference": 0.09, "mean_absolute_difference_as_percent_of_the_mean_size": 13.1, "mean_absolute_difference_in_changes_between_members_as_percent_of_their_mean_size": 16.2}, "RPBE against r²SCAN+rVV10": {"on_each_member's_sign": {"agree": 3, "disagree": 0}, "on_each_pair's_order": {"agree": 3, "disagree": 0}, "mean_difference": 0.0433, "mean_absolute_difference_as_percent_of_the_mean_size": 6.3, "mean_absolute_difference_in_changes_between_members_as_percent_of_their_mean_size": 13.5}, "TASK against r²SCAN+rVV10": {"on_each_member's_sign": {"agree": 3, "disagree": 0}, "on_each_pair's_order": {"agree": 3, "disagree": 0}, "mean_difference": -0.0633, "mean_absolute_difference_as_percent_of_the_mean_size": 9.2, "mean_absolute_difference_in_changes_between_members_as_percent_of_their_mean_size": 13.5}}}, {"quantity": "the top electrode's effective screening length, in Å", "methods_and_checks": ["Each is a shorted, periodic stack at 0 K, relaxed in r²SCAN+rVV10 in VASP from one domain, with interfaces that the learned potential PET-MAD proposed. The other methods are single points on that structure. The electrodes are strained onto the film, by amounts and in cells that can differ between members. An alloy is one ordered arrangement. A stack with an electrode of pure Fe, Co or Ni has collinear spin, and any other has no spin, even if it's magnetic. A barrier is the distance from the Fermi level to the film's band edge, extrapolated to its outermost cations along the straight line of the electrostatic potential at its middle's atoms, whose slope is the field. In a polar (001) fluorite that line is fitted with a tail from each face, which falls to 31% a plane, so its field is the one that the middle would have without the faces' distortions. The effective screening length is ε₀ times the barrier's change on switching, over the displacement field's. A cubic electrode on a perovskite starts from one registry in both polarities, and otherwise each polarity has its own lowest interfaces. A change in their bonding can outweigh the imperfect screening, and reverse the sign. The barriers' changes on switching also miss our mark. Eight are a mean of 0.7 eV (130%) from measured ones, which is worse than guessing no change. SrRuO₃'s screening length on BaTiO₃ is 2.1 and 3.4 times two measured ones. An electrode twice as thick moved two stacks' changes by 0.05 eV (14 and 10%). Faces of nearly the same energy can have very different barriers, and the search can miss a lower one. Between HfO₂, Hf₀.₅Zr₀.₅O₂ and ZrO₂ on one electrode, beyond the usual shift between those films, 30% of the barriers differed by over 0.25 eV (14% of their mean), and the worst by 2.5 eV, which can reverse the change on switching. So such a difference may come from the face that was found, and not from the film or electrode."], "members": [{"member": "Mo(110)", "note": "Its cell has 83 Å², with an electrode strained by up to 4%. It has doubts on the k-mesh.", "r²SCAN+rVV10": -0.019}, {"member": "Pt(111)", "note": "Its cell has 28 Å², with an electrode strained by up to 2%. It has doubts on a distorted electrode.", "r²SCAN+rVV10": -0.034}, {"member": "Ti-ended TiN(111)", "note": "Its cell has 28 Å², with an electrode strained by up to 6%. It has doubts on a distorted electrode.", "r²SCAN+rVV10": -0.028}]}, {"quantity": "the built-in voltage, as the top's electron barrier less the bottom's at no displacement field, in V", "methods_and_checks": ["Each is a shorted, periodic stack at 0 K, relaxed in r²SCAN+rVV10 in VASP from one domain, with interfaces that the learned potential PET-MAD proposed. The other methods are single points on that structure. The electrodes are strained onto the film, by amounts and in cells that can differ between members. An alloy is one ordered arrangement. A stack with an electrode of pure Fe, Co or Ni has collinear spin, and any other has no spin, even if it's magnetic. A barrier is the distance from the Fermi level to the film's band edge, extrapolated to its outermost cations along the straight line of the electrostatic potential at its middle's atoms, whose slope is the field. In a polar (001) fluorite that line is fitted with a tail from each face, which falls to 31% a plane, so its field is the one that the middle would have without the faces' distortions. The four built-in voltages that we checked against measurements were a mean of 1.3 V (about 190%) off, and two had the wrong sign. Faces of nearly the same energy can have very different barriers, and the search can miss a lower one. Between HfO₂, Hf₀.₅Zr₀.₅O₂ and ZrO₂ on one electrode, beyond the usual shift between those films, 30% of the barriers differed by over 0.25 eV (14% of their mean), and the worst by 2.5 eV, which can reverse the change on switching. So such a difference may come from the face that was found, and not from the film or electrode."], "members": [{"member": "Mo(110)", "note": "Its cell has 83 Å², with an electrode strained by up to 4%. It has doubts on the k-mesh.", "r²SCAN+rVV10": 0.0, "PBEsol": 0.0, "LDA": -0.01, "RPBE": -0.01, "TASK": 0.0}, {"member": "Pt(111)", "note": "Its cell has 28 Å², with an electrode strained by up to 2%. It has doubts on a distorted electrode.", "r²SCAN+rVV10": -0.89, "PBEsol": -0.82, "LDA": -0.81, "RPBE": -0.81, "TASK": -1.03}, {"member": "Ti-ended TiN(111)", "note": "Its cell has 28 Å², with an electrode strained by up to 6%. It has doubts on a distorted electrode.", "r²SCAN+rVV10": -0.1, "PBEsol": -0.1, "LDA": -0.1, "RPBE": -0.1, "TASK": -0.07}], "agreement": {"margin": 0.05, "all methods": {"on_each_member's_sign": {"agree": 2, "disagree": 0, "too_close_to_tell": 1}, "on_each_pair's_order": {"agree": 3, "disagree": 0}}, "PBEsol against r²SCAN+rVV10": {"on_each_member's_sign": {"agree": 2, "disagree": 0, "too_close_to_tell": 1}, "on_each_pair's_order": {"agree": 3, "disagree": 0}, "mean_difference": 0.0233, "mean_absolute_difference_as_percent_of_the_mean_size": 7.1, "mean_absolute_difference_in_changes_between_members_as_percent_of_their_mean_size": 7.9}, "LDA against r²SCAN+rVV10": {"on_each_member's_sign": {"agree": 2, "disagree": 0, "too_close_to_tell": 1}, "on_each_pair's_order": {"agree": 3, "disagree": 0}, "mean_difference": 0.0233, "mean_absolute_difference_as_percent_of_the_mean_size": 9.1, "mean_absolute_difference_in_changes_between_members_as_percent_of_their_mean_size": 10.1}, "RPBE against r²SCAN+rVV10": {"on_each_member's_sign": {"agree": 2, "disagree": 0, "too_close_to_tell": 1}, "on_each_pair's_order": {"agree": 3, "disagree": 0}, "mean_difference": 0.0233, "mean_absolute_difference_as_percent_of_the_mean_size": 9.1, "mean_absolute_difference_in_changes_between_members_as_percent_of_their_mean_size": 10.1}, "TASK against r²SCAN+rVV10": {"on_each_member's_sign": {"agree": 2, "disagree": 0, "too_close_to_tell": 1}, "on_each_pair's_order": {"agree": 3, "disagree": 0}, "mean_difference": -0.0367, "mean_absolute_difference_as_percent_of_the_mean_size": 17.2, "mean_absolute_difference_in_changes_between_members_as_percent_of_their_mean_size": 19.1}}}, {"quantity": "the energy polarised upwards less downwards, in J/m²", "methods_and_checks": ["Each is a shorted, periodic stack at 0 K, relaxed in r²SCAN+rVV10 in VASP from one domain, with interfaces that the learned potential PET-MAD proposed. The other methods are single points on that structure. The electrodes are strained onto the film, by amounts and in cells that can differ between members. An alloy is one ordered arrangement. A stack with an electrode of pure Fe, Co or Ni has collinear spin, and any other has no spin, even if it's magnetic. These energies have no measured values to be checked against. Faces of nearly the same energy can have very different barriers, and the search can miss a lower one. Between HfO₂, Hf₀.₅Zr₀.₅O₂ and ZrO₂ on one electrode, beyond the usual shift between those films, 30% of the barriers differed by over 0.25 eV (14% of their mean), and the worst by 2.5 eV, which can reverse the change on switching. So such a difference may come from the face that was found, and not from the film or electrode."], "members": [{"member": "Mo(110)", "note": "Its cell has 83 Å², with an electrode strained by up to 4%. It has doubts on the k-mesh.", "r²SCAN+rVV10": -0.26, "PBEsol": -0.22, "LDA": -0.22, "RPBE": -0.25}, {"member": "Pt(111)", "note": "Its cell has 28 Å², with an electrode strained by up to 2%. It has doubts on a distorted electrode.", "r²SCAN+rVV10": 2.11, "PBEsol": 2.2, "LDA": 2.24, "RPBE": 2.08}, {"member": "Ti-ended TiN(111)", "note": "Its cell has 28 Å², with an electrode strained by up to 6%. It has doubts on a distorted electrode.", "r²SCAN+rVV10": -1.03, "PBEsol": -0.96, "LDA": -1.01, "RPBE": -0.97}], "agreement": {"margin": 0.03, "all methods": {"on_each_member's_sign": {"agree": 3, "disagree": 0}, "on_each_pair's_order": {"agree": 3, "disagree": 0}}, "PBEsol against r²SCAN+rVV10": {"on_each_member's_sign": {"agree": 3, "disagree": 0}, "on_each_pair's_order": {"agree": 3, "disagree": 0}, "mean_difference": 0.0667, "mean_absolute_difference_as_percent_of_the_mean_size": 5.9, "mean_absolute_difference_in_changes_between_members_as_percent_of_their_mean_size": 1.6}, "LDA against r²SCAN+rVV10": {"on_each_member's_sign": {"agree": 3, "disagree": 0}, "on_each_pair's_order": {"agree": 3, "disagree": 0}, "mean_difference": 0.0633, "mean_absolute_difference_as_percent_of_the_mean_size": 5.6, "mean_absolute_difference_in_changes_between_members_as_percent_of_their_mean_size": 3.5}, "RPBE against r²SCAN+rVV10": {"on_each_member's_sign": {"agree": 3, "disagree": 0}, "on_each_pair's_order": {"agree": 3, "disagree": 0}, "mean_difference": 0.0133, "mean_absolute_difference_as_percent_of_the_mean_size": 2.9, "mean_absolute_difference_in_changes_between_members_as_percent_of_their_mean_size": 2.9}}}]}